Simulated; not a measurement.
{"formula": "TlNbH2Cl8", "space_group": "P-1", "property": "refractive index and optical absorption", "method": {"name": "r²SCAN+rVV10 by independent particles, moved to HSE06's gap, without excitons, local fields, phonons or spin–orbit coupling", "program": "dft", "known_error": "In our tests on 54 crystals with direct gaps over 1.2 eV, it missed the refractive index measured below the gap by 3% on average, while Abbe numbers were about a quarter too high, and absorption near the edge was often only half the measured."}, "notes": ["Local fields would lower the index and the absorption most for light polarised perpendicular to its layers. In our tests on four layered semiconductors, that index less the one within the layers was 0.2 to 0.6 too high, so a large birefringence may be half the real one, and a small one many times too small or of the wrong sign. If p, d or f levels of Tl form a band edge, spin–orbit coupling mixes them, which can brighten a weak or forbidden transition, though not one that parity forbids.", "The onsets share the error of HSE06's gap. We have no test on such crystals, and in our tests on other compounds of early transition metals HSE06 was usually wider than the measured gap, mostly an edge of absorption, by 0.4 to 1.0 eV.", "In our tests on five halides of Tl or Pb, HSE06's gap with the coupling was 0.4 to 1.0 eV narrower than the measured one.", "Coordinates of k are in the reciprocal axes of the conventional cell.", "The remaining notes are on the crystal's structure and ground state.", "The gap of a halide in r²SCAN+rVV10 is typically 25 to 35% too narrow, by our tests."], "caution": "The crystal's structure or ground state is in some doubt; see the notes after the results.", "values": {"refractive_index_at_long_wavelengths": 2.03, "electronic_permittivity": 4.13, "refractive_index_at_589_nm": 2.16, "refractive_index_at_589_nm_by_polarisation": {"at 11° from c": 2.07, "at 25° from a": 2.2, "at 11° from b": 2.21}, "birefringence_at_long_wavelengths": 0.113, "birefringence_at_589_nm": 0.146, "abbe_number": 9.0, "onset_of_direct_absorption_at_1_per_μm_eV": 3.16, "onset_above_band_gap_eV": 0.12, "onset_of_direct_absorption_at_10_per_μm_eV": 3.21, "direct_absorption_at_589_nm_per_μm": 0, "efficiency_of_an_ideal_solar_cell_0.5_μm_thick_by_direct_absorption_percent": 2.9}, "structure": {"cell": {"a": 6.306, "b": 7.154, "c": 6.487, "alpha": 89.26, "beta": 96.27, "gamma": 100.62}, "sites": [["Tl", "1a", 0, 0, 0], ["Nb", "1e", 0.5, 0.5, 0], ["H", "2i", 0.3684, 0.8153, 0.6141], ["Cl", "2i", 0.1969, 0.8917, 0.5684], ["Cl", "2i", 0.1591, 0.4235, 0.8039], ["Cl", "2i", 0.4087, 0.7812, 0.1195], ["Cl", "2i", 0.3539, 0.3293, 0.2875]], "relaxed_in": "r²SCAN+rVV10", "starting_structure": "a calculated one from the Alexandria database"}, "ground_state": {"method": "r²SCAN+rVV10", "program": "dft", "energy_above_hull_meV_per_atom": 14, "magnetic_order": "none"}, "notes_on_the_results": {"notes": ["Every transition is moved up by 0.72 eV, which makes the least direct gap 3.16 eV, as in HSE06. The band gap in HSE06 is 3.04 eV, and without phonons nothing is absorbed between the two.", "The transition across r²SCAN+rVV10's least direct gap, at a point near k = (0.22, 0.1, −0.45), is weak: its Kane energy 2|p|²/m is 0.02 eV, as a mean over polarisations. The first transition at that point whose mean Kane energy is 1 eV or more lies 0.86 eV higher. But absorption is strong just above that gap, so the transition across the least direct gap doesn't describe the edge.", "The polarisations' onsets lie close together: their spread, from where one reaches 1 per μm to where all do, is 0.07 eV.", "Up to 10 eV, the mean ε₂, smoothed by 0.1 eV, has peaks of 5.8 at 4.0 eV, 4.9 at 7.3 eV and 4.6 at 8.4 eV.", "Sunlight (AM1.5G) offers 1.6 mA/cm² above the band gap of 3.04 eV, of which a film 500 nm thick on a mirror, with no reflection at its front, absorbs 1.2 by direct transitions. With only the radiative loss of a perfect absorber with that gap, a film's efficiency would be 2.9%.", "The remaining notes are on the crystal's structure and ground state.", "The crystal's relaxation moved far from the starting structure."]}, "run_times": {"this_property": ["HSE06 single point with band energies (12 atoms, 36 k-points, bands at 9 k-points): 20 s on 16 vCPUs (Intel Xeon).", "r²SCAN+rVV10 single point with independent-particle optics (12 atoms, 60 k-points, 100 bands, k·p interpolation between the k-points): 12 s on 16 vCPUs (AMD EPYC).", "r²SCAN+rVV10 single point with independent-particle optics (12 atoms, 60 k-points, 1 k-point for the optics, 26 empty bands): 11 s on 16 vCPUs (Intel Xeon).", "Together these used 11 vCPU-minutes."]}}